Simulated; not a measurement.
{"formula": "SrIn3", "space_group": "Cmcm", "property": "plasma frequency and Fermi velocity", "method": {"name": "r²SCAN", "program": "The DFT code and BoltzTraP2 26.3.1", "known_error": "In our tests on 28 metals, its plasma frequencies missed the measured ones by 13% in the median and were mostly too high, most of all in the magnets Fe and FeSn, at 1.7 and 2.6 times the measured."}, "notes": ["BoltzTraP2 interpolated the bands from 1041 irreducible k-points. The sums over the Fermi surface are at 300 K, without spin–orbit coupling. The plasma frequency is Drude's, unscreened. All electrons are taken to have one mean free path λ, which isn't calculated. Correlations that make electrons heavier are left out."], "caution": "The crystal's structure or ground state is in some doubt; see the notes after the results.", "structure": {"cell": {"a": 6.587, "b": 13.765, "c": 5.079}, "sites": [["Sr", "4c", 0, 0.1982, 0.25], ["In", "4c", 0, 0.6242, 0.25], ["In", "8g", 0.2363, 0.9331, 0.25]], "relaxed_in": "r²SCAN", "starting_structure": "a calculated one from the Alexandria database"}, "values": {"plasma_frequency_eV": 4.83, "rms_fermi_velocity_1e5_m_per_s": 7.88, "resistivity_times_mean_free_path_1e-16_ohm_m2": 18.8, "lowest_plasma_frequency_eV": 1.77, "highest_plasma_frequency_eV": 6.29, "resistivity_times_mean_free_path_along_best_axis_1e-16_ohm_m2": 10.9, "resistivity_times_mean_free_path_along_worst_axis_1e-16_ohm_m2": 91.5}, "ground_state": {"method": "r²SCAN", "program": "dft", "energy_above_hull_meV_per_atom": 37, "magnetic_order": "none"}, "notes_on_the_results": {"notes": ["The plasma frequency is 6.29 eV along c, 5.23 along a and 1.77 along b, with a root mean square of 4.83. On their own k-mesh, these sums have 0.41 states per eV and atom at the Fermi level.", "The resistivity times λ is 10.9 × 10⁻¹⁶ Ω m² along c, 17.5 along a and 91.5 along b, with a harmonic mean of 18.8.", "The remaining notes are on the crystal's structure and ground state.", "Only estimates put some other structures of this formula higher, so one may still be lower. They rest partly on a stored DFT result in the DFT code's r²SCAN+rVV10, shifted by a fit to the scale of the DFT code's r²SCAN, and partly on structures that a learned potential relaxed, and DFT didn't."]}, "run_times": {"this_property": ["r²SCAN single point with band energies (8 atoms, 192 k-points, bands at 69 k-points): 35 s on 4 vCPUs (Intel Xeon).", "r²SCAN single point with band energies, 6 runs (8 atoms, 192 k-points): from 11 s (bands at 150 k-points) to 42 s (bands at 1,041 k-points) on 16 vCPUs (Intel Xeon), summing to 2.1 min.", "BoltzTraP2, band interpolation and Boltzmann transport, 4 runs (8 atoms): from 6 s (4 bands, 69 irreducible k-points) to 9 s (5 bands, 1,041 irreducible k-points) on 4 vCPUs (AMD EPYC), summing to 29 s.", "Together these used 38 vCPU-minutes."]}}